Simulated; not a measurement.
{"formula": "K4Mg2SnGe", "space_group": "Amm2", "property": "Mössbauer parameters", "of": {"nucleus": "119Sn"}, "method": {"name": "r²SCAN", "program": "dft", "known_error": "In our tests its isomer shifts missed 27 measured ones by 0.12 mm/s on average, and its splittings were typically a quarter off, and too large for tin(II)."}, "notes": ["The parameters are for atoms at rest. Velocities are for the γ ray of 23.87 keV. The splitting has the sign of eQVzz, for the excited level's tabulated quadrupole moment Q of −132 mb (Stone, IAEA, INDC(NDS)-0833, 2021).", "The isomer shift is against CaSnO₃ or SnO₂, from the density at the nucleus by a straight line that is fitted to the measured shifts of 27 sites. How well it ranks similar crystals hasn't been tested.", "Spin–orbit coupling is left out, which can move the gradients at and beside Sn. In our tests it moved some heavy elements' by next to nothing, and Bi's in Bi₂Se₃ by over half."], "caution": "The crystal's structure or ground state is in some doubt; see the notes after the results.", "values": {"sites": {"Sn": {"isomer_shift_mm_per_s": 2.06, "quadrupole_splitting_mm_per_s": -0.29, "Vzz_1e21_V_per_m2": 3.44, "asymmetry": 0.24, "Vzz_axis": "along c"}}}, "structure": {"cell": {"a": 6.409, "b": 10.838, "c": 8.538}, "sites": [["K", "4d", 0, 0.1682, 0], ["K", "4e", 0.5, 0.1716, 0.2679], ["Mg", "4c", 0.2566, 0, 0.6478], ["Sn", "2a", 0, 0, 0.3847], ["Ge", "2b", 0.5, 0, 0.8912]], "relaxed_in": "r²SCAN", "starting_structure": "a calculated one from the Open Quantum Materials Database"}, "ground_state": {"method": "r²SCAN", "program": "dft", "energy_above_hull_meV_per_atom": 23, "magnetic_order": "none"}, "notes_on_the_results": {"notes": ["By Löwdin's projections, Sn's valence shell holds 1.73 s and 4.11 p electrons, of which the p orbital along the axis of Vzz holds 1.31 electrons, and the two across it 1.40 each on average. These counts move charge from anions to cations, so they compare only between sites with like neighbours, and to about 0.03 electron. In our tests an imbalance of under 0.2 electron followed the gradient poorly. In a few test crystals an s electron was worth about +3.6 mm/s of shift, and a p electron −0.4.", "The remaining notes are on the crystal's structure and ground state.", "In r²SCAN, a gap as narrow as this crystal's is often half the real one, or less."]}, "run_times": {"this_property": ["r²SCAN single point with electric field gradients (8 atoms, 144 k-points): 23 s on 4 vCPUs (Intel Xeon).", "r²SCAN single point (8 atoms, 144 k-points): 31 s on 4 vCPUs (Intel Xeon).", "Together these used 3.6 vCPU-minutes."]}}